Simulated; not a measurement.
{"formula": "GdIrSi3", "space_group": "I4mm", "property": "plasma frequency and Fermi velocity", "method": {"name": "r²SCAN", "program": "The DFT code and BoltzTraP2 26.3.1", "known_error": "In our tests on 28 metals, its plasma frequencies missed the measured ones by 13% in the median and were mostly too high, most of all in the magnets Fe and FeSn, at 1.7 and 2.6 times the measured."}, "notes": ["BoltzTraP2 interpolated the bands from 765 irreducible k-points. The sums over the Fermi surface are at 300 K, without spin–orbit coupling. The plasma frequency is Drude's, unscreened. All electrons are taken to have one mean free path λ, which isn't calculated. Correlations that make electrons heavier are left out.", "These are the figures of the magnetic order that is given, and can change much with that order.", "The remaining notes are on the crystal's structure and ground state.", "r²SCAN can choose the wrong magnetic order in a metal."], "structure": {"cell": {"a": 4.189, "c": 9.799}, "sites": [["Gd", "2a", 0, 0, 0], ["Ir", "2a", 0, 0, 0.344], ["Si", "2a", 0, 0, 0.5821], ["Si", "4b", 0, 0.5, 0.2328]], "relaxed_in": "r²SCAN", "starting_structure": "a calculated one from the Materials Project"}, "values": {"plasma_frequency_eV": 3.77, "rms_fermi_velocity_1e5_m_per_s": 5.83, "resistivity_times_mean_free_path_1e-16_ohm_m2": 21.7, "lowest_plasma_frequency_eV": 3.42, "highest_plasma_frequency_eV": 3.94, "resistivity_times_mean_free_path_along_best_axis_1e-16_ohm_m2": 20.7, "resistivity_times_mean_free_path_along_worst_axis_1e-16_ohm_m2": 24.2}, "ground_state": {"method": "r²SCAN", "program": "dft", "energy_above_hull_meV_per_atom": 0, "magnetic_order": "antiferromagnetic"}, "notes_on_the_results": {"notes": ["The plasma frequency is 3.94 eV in the ab plane and 3.42 along c, with a root mean square of 3.77.", "The resistivity times λ is 20.7 × 10⁻¹⁶ Ω m² in the ab plane and 24.2 along c, with a harmonic mean of 21.7."]}, "run_times": {"this_property": ["r²SCAN single point with band energies, 8 runs (10 atoms, 576 k-points, spin-polarised): from 17 s (bands at 56 k-points) to 39 s (bands at 320 k-points) on 16 vCPUs (AMD EPYC), summing to 3.9 min.", "BoltzTraP2, band interpolation and Boltzmann transport, 4 runs (10 atoms): from 6 s (8 bands, 56 irreducible k-points) to 12 s (10 bands, 765 irreducible k-points) on 4 vCPUs (AMD EPYC), summing to 35 s.", "Together these used 65 vCPU-minutes."]}}